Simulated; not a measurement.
{"formula": "SbSBr", "space_group": "Pnma", "property": "relaxed structure and ground state", "method": {"name": "optB88-vdW", "program": "VASP 6.6.1", "in_general": "The crystal is relaxed with density functional theory in VASP, a plane-wave PAW code, using optB88-vdW, a nonlocal van der Waals functional, with spin. DFT starts from a learned potential's guess (PET-MAD or PET-OMat) where that lies near the starting structure, and from the starting structure too where the guess goes far. A few collinear magnetic orders are tried wherever a moment survives, and the relaxation keeps the starting symmetry unless such an order lowers it. All this is at 0 K, for perfectly ordered crystals, without zero-point energy, spin–orbit coupling or a Hubbard U. VASP gives the energies, forces and stresses, and our own optimiser moves the atoms and the cell, with the stress corrected for the finite cutoff."}, "values": {"volume_Å3_per_atom": 27.35, "density_g_per_cm3": 4.73, "formation_energy_eV_per_atom": -0.494, "band_gap_eV": 1.68, "least_direct_gap_eV": 1.78, "magnetic_order": "none"}, "structure": {"cell": {"a": 8.344, "b": 3.984, "c": 9.873}, "sites": [["Sb", "4c", 0.1218, 0.25, 0.1329], ["S", "4c", 0.3365, 0.25, 0.4528], ["Br", "4c", 0.014, 0.25, 0.6753]], "relaxed_in": "optB88-vdW", "starting_structure": "a measured one from the Crystallography Open Database", "before_relaxation": {"space_group": "Pnma", "cell": {"a": 8.178, "b": 3.934, "c": 9.7}, "sites": [["Sb", "4c", 0.1231, 0.25, 0.1321], ["S", "4c", 0.337, 0.25, 0.4518], ["Br", "4c", 0.0132, 0.25, 0.6768]]}}, "measured": ["Measured at an unlisted temperature: a = 8.178 Å, b = 3.934 Å and c = 9.700 Å (Inushima, Journal of Physics and Chemistry of Solids 60, 587, 1999; COD 1521208). The relaxed volume is 5.2% larger. In the measured cell, the relaxed fractional coordinates put every atom within 0.02 Å of its measured place."], "notes_on_the_results": {"notes": ["Relaxed SbSBr: space group Pnma, 12 atoms in the primitive cell, 27.35 Å³ per atom, 4.73 g/cm³", "Neighbours: Sb has 3 S (1 at 2.53 and 2 at 2.69 Å) and 2 Br at 2.97 Å. S has 3 Sb (1 at 2.53 and 2 at 2.69 Å). Br has 2 Sb at 2.97 Å (84° apart). The shortest Sb–Sb distance is 3.87 Å.", "The strongest bonds, judged by their lengths, form chains, and the shortest contact between those is S–Br at 3.47 Å.", "Formation energy: −0.494 eV per atom, from rhombohedral Sb (space group R-3m), orthorhombic S₈ (space group Fddd) and solid Br₂ (space group Cmce).", "Magnetism: no moments survive from a start with parallel spins.", "Band gap (optB88-vdW): 1.68 eV, indirect, from a point near k = (0, 0.2, 0) to a point near k = (0.25, 0, 0.33). The least direct gap is 1.78 eV, at a point near k = (0.25, 0, 0.33). Here k is in the reciprocal axes of the conventional cell."]}, "run_times": {"this_calculation": ["VASP, optB88-vdW single point (12 atoms, 16 k-points, spin-polarised, light settings): 56 s on 16 vCPUs (Intel Xeon).", "The learned potential PET-OMat, finite-difference Hessian to precondition DFT's relaxation, 2 runs (12 atoms): 8 to 10 s each on 4 vCPUs (AMD EPYC).", "VASP, optB88-vdW relaxation, 2 runs (12 atoms): 3.6 min (16 k-points, 5 steps) and 3.7 min (72 k-points, 3 steps) on 16 vCPUs.", "VASP, optB88-vdW single point with band energies (12 atoms, 36 k-points, bands at 91 k-points): 3.0 min on 16 vCPUs (Intel Xeon).", "Together these used 3.0 vCPU-hours."]}}